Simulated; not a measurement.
{"formula": "Ra2NbVO6", "space_group": "I4/mmm", "property": "relaxed structure and formation energy", "method": {"name": "r²SCAN+U (U = 1 eV on V)", "program": "dft", "known_error": "On oxides and halides with a U in our tests, it missed measured formation enthalpies by 0.03 eV per atom and volumes by 1% on average."}, "notes": ["DFT took every step of the relaxation. No distortion of lower symmetry was looked for, except any that an order of spins or orbitals brings, so the crystal may be unstable against one.", "The values with spin–orbit coupling rest on a further run, with no atom moved and the spins started along c. All the others leave it out.", "The hull is built from a list of measured and predicted phases of these elements, in the same method. Most of those were relaxed by a learned potential and then loosely by DFT, which in a few left the potential's cell as it was.", "The energies of the metals with a U, and of O₂, F₂ and Cl₂, each have a shift that is fitted to measured formation enthalpies.", "A label such as O1 counts that element's sites, in the structure's order.", "The formation energy is relative to bcc Ra, bcc Nb, V's fitted energy and O₂'s fitted energy.", "Nearly all the compounds of Ra from which the hull is built are copies of like elements' compounds, so a missing competing phase is likelier than usual.", "Radium has no stable isotope, so this crystal is radioactive.", "Its gap is called direct or indirect in the zone of the magnetic cell, which is twice as large as the crystal's primitive cell and folds its bands.", "In our tests on oxides, the gap in r²SCAN with a U missed measured ones by 0.5 eV on average, and was about as often too wide as too narrow.", "r²SCAN+U can choose the wrong magnetic order, or give one to a crystal that really has none.", "With a U, an order of the d orbitals can distort a crystal far more than it really does."], "caution": "Some of these results are doubtful; see the notes after them.", "values": {"formation_energy_eV_per_atom": -3.041, "energy_above_hull_meV_per_atom": 18, "band_gap_eV": 0.65, "gap_is_direct": false, "least_direct_gap_eV": 0.72, "density_g_per_cm3": 8.3, "volume_Å3_per_atom": 13.84, "magnetic_order": "antiferromagnetic", "kind_of_order_is_decided_in_this_method": true, "net_moment_μB_per_formula_unit": 0.0, "formation_energy_with_spin_orbit_eV_per_atom": -3.04, "band_gap_with_spin_orbit_eV": 0.64, "dimensions_of_bonding": 3, "is_polar": false, "nearest_neighbours_Å": {"Nb–O": 2.01, "V–O": 2.04, "Ra–O": 2.88}, "neighbours": {"Ra": "12 O (4 at 2.88 and 8 at 2.92 Å) [RaO₁₂ cuboctahedron]", "Nb": "6 O (2 at 2.01 and 4 at 2.03 Å) [NbO₆ octahedron]", "V": "6 O (4 at 2.04 and 2 at 2.17 Å) [VO₆ octahedron]", "O1": "1 Nb at 2.01 Å, 1 V at 2.17 Å (Nb–O–V 180°) and 4 Ra at 2.88 Å", "O2": "1 Nb at 2.03 Å, 1 V at 2.04 Å (Nb–O–V 180°) and 4 Ra at 2.92 Å"}, "shortest_distances_of_other_pairs_Å": {"Ra–Nb": 3.56, "Ra–V": 3.56}, "lowest_mixture_of_other_formulas": [{"formula": "Ra3Nb2VO9", "space_group": "P-3m1", "share_of_atoms": 0.75, "formation_energy_eV_per_atom": -3.113, "structure_is_by_analogy": true}, {"formula": "Ra3V2O8", "space_group": "R-3m", "share_of_atoms": 0.211, "formation_energy_eV_per_atom": -3.009, "structure_is_by_analogy": true}, {"formula": "RaV10O15", "space_group": "Cmce", "share_of_atoms": 0.035, "formation_energy_eV_per_atom": -2.55, "structure_is_by_analogy": true}, {"formula": "V", "share_of_atoms": 0.004}], "energy_above_that_mixture_meV_per_atom": 18}, "structure": {"cell": {"a": 5.756, "c": 8.354}, "sites": [["Ra", "4d", 0, 0.5, 0.25], ["Nb", "2a", 0, 0, 0], ["V", "2b", 0, 0, 0.5], ["O", "4e", 0, 0, 0.24], ["O", "8h", 0.2491, 0.2491, 0]], "relaxed_in": "r²SCAN+U (U = 1 eV on V)", "before_relaxation": {"source": "a guess, made by putting other elements into another crystal's structure, with its cell estimated from like compounds, by learned potentials and a fit to DFT's volumes", "space_group": "Fm-3m", "cell": {"a": 8.179}, "sites": [["Ra", "8c", 0.25, 0.25, 0.25], ["Nb", "4a", 0, 0, 0], ["V", "4b", 0.5, 0.5, 0.5], ["O", "24e", 0.2476, 0, 0]]}}, "notes_on_the_results": {"notes": ["The crystal's relaxation began in space group Fm-3m with 10 atoms in the primitive cell, and didn't keep that symmetry.", "Through its 12 O, Ra shares faces with 6 Ra, 4 Nb and 4 V, and corners with 12 Ra. Through its 6 O, Nb shares faces with 8 Ra, and corners with 6 V. Through its 6 O, V shares faces with 8 Ra, and corners with 6 Nb.", "Another structure of this formula, one built by analogy with a form of Ba₂NbVO₆, in space group Fm-3m, lies 2 meV per atom above the crystal, which counts as a tie, and has nearly the same volume.", "The lowest calculated mixture of competing phases rests on the fitted energy of V, with which that metal's compounds are usually off by 0.1 eV for each of its atoms, and seldom by over 0.3. Alloys and other metal-rich compounds of V are left out in r²SCAN+U, and one of them might lower the mixture.", "Against the structure on which the magnetic orders were first compared, the lowest one's relaxation strains the crystal by up to 1.8% and shifts atoms by up to 0.05 Å.", "Occupations of the d shells' natural orbitals, out of 1 for each spin, with U = 1 eV on V: V, majority 0.97 × 2, 0.27, 0.20, 0.16 and minority 0.22, 0.18, 0.11, 0.08 × 2.", "The electrons with a U may settle in several states, and this is the lowest that a search found in this cell. The orbitals with a U have less symmetry than the starting structure, and the atoms were free to follow."]}, "run_times": {"relaxation_and_ground_state": ["r²SCAN+U single point, 20 runs: from 4 s (10 atoms, 108 k-points, light settings) to 67 s (20 atoms, 24 k-points, spin-polarised, light settings) on 4 vCPUs, summing to 7.6 min.", "r²SCAN+U single point, 3 runs (20 atoms, spin-polarised, light settings): from 9 s (64 k-points) to 41 s (54 k-points) on 16 vCPUs, summing to 72 s.", "r²SCAN+U search for the lowest filling of the orbitals, 4 runs (spin-polarised, light settings): from 25 s to 55 s (both of those: 10 atoms, 16 k-points) on 4 vCPUs, summing to 2.8 min.", "r²SCAN+U relaxation (10 atoms, 5×5×5 k-mesh, spin-polarised, 7 steps): 1.7 min on 4 vCPUs (Intel Xeon).", "r²SCAN+U relaxation, 9 runs (spin-polarised): from 13 s (10 atoms, 432 k-points, 2 steps) to 4.2 min (20 atoms, 72 k-points, 13 steps) on 16 vCPUs, summing to 14 min.", "r²SCAN+U relaxation, stopped by an error (20 atoms, 72 k-points, spin-polarised, 26 steps): 7.5 min on 16 vCPUs (AMD EPYC).", "r²SCAN+U single point with band energies, 4 runs (20 atoms, spin-polarised): from 20 s (36 k-points, bands at 13 k-points) to 89 s (216 k-points, bands at 150 k-points) on 16 vCPUs, summing to 3.1 min.", "r²SCAN+U+SOC single point with band energies (20 atoms, 36 k-points, bands at 13 k-points): 2.6 min on 16 vCPUs (Intel Xeon).", "Together these used 8.5 vCPU-hours."]}}